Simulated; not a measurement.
{"title": "The residual resistivity of Ta2N (anti-CdI2 type) with O on sites of N, 6.1 for each 100 of all its sites, which is 18% of its N sites", "composition, at.%": {"Ta": 66.7, "N": 27.3, "O": 6.1}, "the perfect crystal": "Ta2N (anti-CdI2 type), P-3m1 (164)", "series": ["The residual resistivity of Ta2N (anti-CdI2 type) with O on sites of N", "The residual resistivity of Ta2N (anti-CdI2 type) with defects, about 6 for each 100 of all the crystal's sites", "The residual resistivity of nitrides with O on sites of N, about 6 for each 100 of all the crystal's sites"], "method": "The Kubo–Greenwood formula, summed by our own script on the levels and velocities of plane-wave PAW DFT in VASP 6.6.1, in r²SCAN, PBEsol and LDA, all on structures that PBEsol relaxed at 520 eV on 2×2×2 k-points. Each method has one self-consistent run on each cell, on 8 other inequivalent k-points, at 400 eV, with a Gaussian smearing of 0.1 eV and the PBE PAW datasets N, O and Ta. The runs have no spin, and no moments were tried. A periodic cell conducts perfectly by itself, so each one's conductivity, as a mean over directions, was summed with an added scattering rate η of 0.1 to 0.5 eV (a Lorentzian's half width), and fitted to 1/(ρ + aη) + cη. The result is the cells' mean ρ, and the extrapolation is our own. The atoms are at rest, so it leaves out phonons, as well as grain boundaries, surfaces, spin–orbit coupling and localisation beyond the cell.", "structures found by": "Three supercells of different shapes each had 132 Ta and 66 N sites. In each, 12 random N atoms were replaced by O. Each cell was shaken and relaxed on the learned potential PET-MAD, which moved only its atoms, and PBEsol then relaxed its atoms and its cell. The disorder is frozen in, and wasn't annealed. We didn't calculate whether the crystal would hold so much, or would hold it in this form, so a real film may instead have other defects, clusters or a second phase.", "our tests": "We compared about 680 of our results with about 3 defects for each 100 sites, in PBEsol, with the dilute limit by another method and program, which they needn't match exactly. In hosts with ample carriers, about 530 defects with no spin gave a median of 0.99 times that limit, with four fifths between 0.78 and 1.22 times, and all between 0.3 and 2.5. Another 70 weak scatterers, whose limit is under 5 µΩ·cm, gave 0.8 to 2.3 times, and 34 that were run with spin 0.2 to 1.9. In semimetals and other hosts with few carriers, 46 gave 0.1 to 3.3 times. That leaves out the cases that we call unresolved and ten whose guests lay in another place, and no larger amount was compared. The functionals share these errors, so their spread is no bound on them.", "lab check": "This method narrowly passed its lab check on crystals. r²SCAN (or PBEsol, for three with moments) was off by a factor of 1.32 on average, where our limit for passing is 1.35, against the measured residual resistivities of 21 crystals with 2 to 26% of vacancies or solutes. It gave 0.6 to 1.3 times the measured value, but 3.5 times for one nitride whose perfect crystal is unstable. It put in the right order all ten pairs that differ only in amount, and whose measured values differ by over 20%. None had interstitials or exchanged atoms, and none was of NiAl, TiN, Ru, Mo, Rh or Ir.", "doubts": ["Some of these results are doubtful; see the notes after them."], "results": {"r²SCAN": {"the residual resistivity, in µΩ·cm": 20.8, "the same from each cell alone, µΩ·cm": [20.7, 20.1, 21.5], "the same from η of 0.2 to 0.6 eV, µΩ·cm": 24.5, "the same for the perfect crystal, which should give zero, µΩ·cm": 1.1, "states at the Fermi level, per eV and atom": 0.46, "the perfect crystal's states there": 0.37}, "PBEsol": {"the residual resistivity, in µΩ·cm": 20.1, "the same from each cell alone, µΩ·cm": [20.4, 19.3, 20.6], "the same from η of 0.2 to 0.6 eV, µΩ·cm": 24.2, "the same for the perfect crystal, which should give zero, µΩ·cm": 1.0, "states at the Fermi level, per eV and atom": 0.46, "the perfect crystal's states there": 0.37}, "LDA": {"the residual resistivity, in µΩ·cm": 19.9, "the same from each cell alone, µΩ·cm": [20.4, 19.2, 20.3], "the same from η of 0.2 to 0.6 eV, µΩ·cm": 24.1, "the same for the perfect crystal, which should give zero, µΩ·cm": 1.0, "states at the Fermi level, per eV and atom": 0.46, "the perfect crystal's states there": 0.38}}, "the methods' range, as % of their mean": 4, "the resistivity over the number of defects for each 100 of all the sites, µΩ·cm": {"r²SCAN": 3.4, "PBEsol": 3.3, "LDA": 3.3}, "each element's rough share of the states at the Fermi level within the atoms' spheres, in r²SCAN, %": {"Ta": 94, "N": 4, "O": 2}, "the relaxed cells, in PBEsol": {"density, g/cm³": 15.8, "the perfect crystal's density, g/cm³": 15.8, "swelling over the perfect crystal with as many sites, % by volume (unsure by 0.5 points or more)": 0.0, "the largest principal strain of any cell against the perfect crystal, at equal volumes, % (unsure by up to 2 points)": 1.3, "rms move of the atoms from their sites, Å": 0.05, "shortest and typical distance from an atom of the first element to the nearest of the second, Å": {"O–O": [2.63, 2.93], "O–N": [2.94, 2.99], "O–Ta": [2.13, 2.19], "N–N": [3.03, 3.05], "N–Ta": [2.14, 2.15], "Ta–Ta": [2.79, 2.92]}}, "the first cell": {"vectors, Å": [[6.132, -5.304, 9.752], [9.184, 10.607, 0.009], [-7.648, 7.958, 9.742]], "atoms, Å": [["N", 9.18, 10.59, 0.02], ["N", -1.53, 2.65, 4.86], ["N", -1.53, 2.63, 14.64], ["N", -3.04, 5.31, 14.64], ["N", -4.6, 7.95, 9.75], ["N", 4.59, -2.64, 9.75], ["N", 3.06, 0.0, 4.88], ["N", 3.07, 0.0, 14.62], ["N", 1.55, 2.65, 9.75], ["N", 1.56, 2.68, 14.63], ["N", 0.01, 5.29, 4.86], ["N", -0.02, 5.29, 9.73], ["N", -1.51, 8.0, 9.74], ["N", -1.5, 7.93, 14.64], ["N", 7.66, -2.65, 9.76], ["N", 6.12, 0.0, 9.76], ["N", 4.59, 2.65, 4.89], ["N", 4.59, 2.65, 9.76], ["N", 4.61, 2.66, 14.61], ["N", 3.06, 5.29, 4.88], ["N", 3.07, 5.31, 9.73], ["N", 1.54, 7.96, 4.86], ["N", 1.54, 7.91, 14.63], ["N", -1.53, 13.23, 9.76], ["N", 9.2, 0.01, 9.76], ["N", 7.68, 2.66, 4.9], ["N", 7.66, 2.66, 9.76], ["N", 6.14, 5.31, 4.89], ["N", 6.13, 5.31, 9.75], ["N", 6.14, 5.3, 14.6], ["N", 4.59, 7.96, 4.88], ["N", 4.6, 7.97, 9.73], ["N", 4.62, 7.96, 14.62], ["N", 3.07, 10.6, 4.86], ["N", 3.03, 10.59, 9.74], ["N", 3.08, 10.62, 14.64], ["N", 1.52, 13.25, 9.76], ["N", 0.01, 15.92, 9.77], ["N", 10.72, 2.66, 9.76], ["N", 9.19, 5.31, 4.9], ["N", 9.19, 5.29, 9.75], ["N", 7.66, 7.95, 4.88], ["N", 7.65, 7.95, 9.75], ["N", 7.68, 8.0, 14.62], ["N", 6.13, 10.59, 4.86], ["N", 4.58, 13.27, 4.87], ["N", 4.63, 13.28, 9.77], ["N", 4.6, 13.25, 14.64], ["N", 3.07, 15.91, 9.77], ["N", 12.25, 5.3, 9.76], ["N", 10.73, 7.95, 4.89], ["N", 10.72, 7.97, 9.76], ["N", 9.2, 10.61, 4.88], ["N", 9.18, 10.61, 9.75], ["O", -1.61, 2.7, 9.75], ["O", -3.03, 5.22, 9.75], ["O", 3.09, 0.0, 9.75], ["O", 1.56, 2.66, 4.87], ["O", 0.1, 5.34, 14.61], ["O", -2.94, 10.61, 9.76], ["O", 2.96, 5.31, 14.61], ["O", 1.51, 8.04, 9.72], ["O", -0.02, 10.55, 9.75], ["O", 6.12, 10.64, 9.74], ["O", 6.22, 10.6, 14.64], ["O", 9.09, 10.58, 14.64], ["Ta", 0.0, 1.76, 1.23], ["Ta", 1.55, 0.85, 3.58], ["Ta", -1.52, 4.42, 6.09], ["Ta", 0.03, 3.55, 8.49], ["Ta", -1.47, 4.46, 11.09], ["Ta", 0.01, 3.5, 13.38], ["Ta", -1.55, 4.39, 15.89], ["Ta", 0.02, 3.54, 18.27], ["Ta", -3.05, 7.12, 11.0], ["Ta", -1.54, 6.19, 13.36], ["Ta", 4.61, -0.89, 6.12], ["Ta", 6.12, -1.76, 8.53], ["Ta", -4.61, 9.7, 11.01], ["Ta", 4.61, 0.87, 3.66], ["Ta", 4.64, -0.91, 11.05], ["Ta", -0.03, 3.56, 3.59], ["Ta", 3.1, 1.74, 6.16], ["Ta", 4.64, 0.91, 8.47], ["Ta", 3.05, 1.81, 11.04], ["Ta", 4.61, 0.89, 13.39], ["Ta", 3.08, 1.77, 15.85], ["Ta", -1.5, 6.22, 8.48], ["Ta", 1.52, 4.46, 6.17], ["Ta", 3.07, 3.53, 8.51], ["Ta", 1.53, 4.43, 10.95], ["Ta", 3.08, 3.5, 13.34], ["Ta", 1.54, 4.35, 15.97], ["Ta", -3.06, 8.81, 8.49], ["Ta", 0.01, 7.07, 6.09], ["Ta", 1.52, 6.15, 8.48], ["Ta", -0.04, 7.05, 10.98], ["Ta", 1.56, 6.26, 13.24], ["Ta", 0.03, 7.1, 15.95], ["Ta", 1.52, 6.21, 18.27], ["Ta", -1.53, 9.66, 11.11], ["Ta", 0.02, 8.84, 13.42], ["Ta", 6.13, 1.76, 6.12], ["Ta", 7.66, 0.89, 8.52], ["Ta", 4.58, 4.45, 1.29], ["Ta", 6.14, 3.53, 3.67], ["Ta", 7.67, -0.89, 10.99], ["Ta", 3.12, 3.55, 3.59], ["Ta", 6.12, 1.76, 11.0], ["Ta", 1.54, 6.18, 3.63], ["Ta", 4.59, 4.42, 6.12], ["Ta", 6.13, 3.54, 8.51], ["Ta", 4.59, 4.43, 10.98], ["Ta", 6.14, 3.54, 13.37], ["Ta", 4.64, 4.4, 15.85], ["Ta", -0.06, 8.83, 8.37], ["Ta", 3.06, 7.07, 6.1], ["Ta", 4.59, 6.2, 8.5], ["Ta", 3.08, 7.06, 10.99], ["Ta", 4.64, 6.22, 13.35], ["Ta", 3.09, 7.1, 15.89], ["Ta", -1.51, 11.56, 8.4], ["Ta", 1.53, 9.72, 6.09], ["Ta", 3.11, 8.87, 8.45], ["Ta", 1.57, 9.75, 11.09], ["Ta", 3.09, 8.85, 13.41], ["Ta", 1.54, 9.71, 15.87], ["Ta", 3.09, 8.84, 18.27], ["Ta", 0.0, 12.39, 11.04], ["Ta", 1.56, 11.5, 13.4], ["Ta", 6.12, 7.05, 1.25], ["Ta", 7.67, 6.18, 3.63], ["Ta", 9.19, 1.77, 11.01], ["Ta", 4.61, 6.18, 3.64], ["Ta", 7.66, 4.42, 6.14], ["Ta", 9.19, 3.53, 8.51], ["Ta", 7.66, 4.43, 11.0], ["Ta", 3.07, 8.84, 3.62], ["Ta", 6.13, 7.08, 6.13], ["Ta", 7.66, 6.19, 8.51], ["Ta", 6.11, 7.08, 11.0], ["Ta", 7.67, 6.21, 13.38], ["Ta", 6.13, 7.07, 15.84], ["Ta", 1.57, 11.52, 8.47], ["Ta", 4.59, 9.73, 6.11], ["Ta", 6.14, 8.82, 8.47], ["Ta", 4.52, 9.69, 11.01], ["Ta", 6.14, 8.82, 13.34], ["Ta", 4.57, 9.7, 15.9], ["Ta", 0.01, 14.14, 8.54], ["Ta", 3.06, 12.38, 6.11], ["Ta", 4.56, 11.52, 8.48], ["Ta", 3.06, 12.36, 10.98], ["Ta", 4.6, 11.51, 13.38], ["Ta", 3.08, 12.37, 15.89], ["Ta", 12.26, 3.54, 8.53], ["Ta", 1.53, 15.02, 11.0], ["Ta", 3.08, 14.14, 13.39], ["Ta", 7.64, 9.72, 1.27], ["Ta", 9.2, 8.84, 3.64], ["Ta", 10.72, 4.42, 11.01], ["Ta", 6.13, 8.83, 3.63], ["Ta", 9.19, 7.07, 6.14], ["Ta", 10.72, 6.19, 8.52], ["Ta", 9.18, 7.07, 10.98], ["Ta", 4.6, 11.49, 3.62], ["Ta", 7.65, 9.72, 6.11], ["Ta", 9.19, 8.85, 8.51], ["Ta", 7.68, 9.71, 10.99], ["Ta", 9.21, 8.82, 13.32], ["Ta", 7.66, 9.65, 16.01], ["Ta", 3.07, 14.15, 8.54], ["Ta", 6.11, 12.36, 6.08], ["Ta", 7.72, 11.5, 8.43], ["Ta", 6.06, 12.38, 11.08], ["Ta", 7.69, 11.57, 13.29], ["Ta", 6.14, 12.4, 15.92], ["Ta", 7.67, 11.49, 18.28], ["Ta", 4.62, 15.01, 6.13], ["Ta", 6.06, 14.12, 8.38], ["Ta", 4.56, 15.01, 11.06], ["Ta", 6.14, 14.14, 13.43], ["Ta", 12.25, 7.07, 6.14], ["Ta", 13.79, 6.19, 8.52], ["Ta", -6.11, 7.07, 11.0], ["Ta", -4.57, 6.19, 13.39], ["Ta", 12.25, 7.08, 11.0], ["Ta", 7.67, 11.49, 3.63], ["Ta", 1.53, -0.88, 6.11], ["Ta", 3.06, -1.8, 8.46], ["Ta", 10.67, 9.72, 11.02], ["Ta", 3.07, -1.76, 13.38], ["Ta", -0.05, 1.74, 6.14], ["Ta", 1.5, 0.91, 8.49], ["Ta", 0.03, 1.76, 10.99], ["Ta", 1.57, 0.92, 13.37], ["Ta", 0.02, 1.8, 15.89], ["Ta", -4.62, 6.21, 8.48]]}, "notes_on_the_results": {"doubts": ["In PBEsol and LDA a higher range of η moves the value by over 20%."]}, "run_times": ["relaxations with the learned potential PET-MAD, and not DFT, 4 runs (198 atoms): 35 to 46 s each on 4 vCPUs (AMD EPYC, Intel Xeon).", "PBEsol relaxation, in VASP, 5 runs (198 atoms): 1,013 to 4,198 s each on 32 vCPUs (AMD EPYC).", "r²SCAN single point with optical matrix elements, in VASP, 6 runs (198 atoms): 1,182 to 2,747 s each on 32 vCPUs (AMD EPYC, Intel Xeon).", "PBEsol single point with optical matrix elements, in VASP, 6 runs (198 atoms): 949 to 1,729 s each on 32 vCPUs (AMD EPYC, Intel Xeon).", "LDA single point with optical matrix elements, in VASP, 6 runs (198 atoms): 1,019 to 7,050 s each on 32 vCPUs (AMD EPYC, Intel Xeon)."]}